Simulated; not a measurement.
{"formula": "SrCdSi", "space_group": "P6_3/mmc", "property": "Bader charges", "method": {"name": "r²SCAN, with Bader's analysis of the density", "program": "our DFT code", "known_error": "In our tests on over 100 crystals, our DFT code's and VASP's mean charges of an element differed by 0.01 e in the median, and by about 0.3 e at most, in perchlorates, where our DFT code's match a calculation with all the electrons."}, "notes": ["A Bader charge is not an oxidation state: in a salt it's usually smaller, and in an alloy it also counts how the atoms share the space.", "Our own script averages the atoms' charges, and gives any maximum of the density on a bond between two like atoms of a non-metal or metalloid to those atoms.", "Electrons between the atoms, as in an electride, count as an atom's unless the density has a maximum there."], "caution": "The crystal's structure or ground state is in some doubt; see the notes after the results.", "values": {"mean_charges_e": {"Sr": 1.41, "Cd": -0.25, "Si": -1.16}, "mean_basin_volumes_Å3": {"Sr": 20.3, "Cd": 26.6, "Si": 32.7}}, "structure": {"cell": {"a": 4.548, "c": 8.889}, "sites": [["Sr", "2a", 0, 0, 0], ["Cd", "2c", "1/3", "2/3", 0.25], ["Si", "2d", "1/3", "2/3", 0.75]], "relaxed_in": "r²SCAN", "starting_structure": "a calculated one, made by putting other elements into a structure from the Materials Project or the Crystallography Open Database and relaxing it with the learned potential PET-OMat"}, "ground_state": {"method": "r²SCAN", "program": "our DFT code", "energy_above_hull_meV_per_atom": 0, "magnetic_order": "none"}, "notes_on_the_results": {"notes": ["The remaining notes are on the crystal's structure and ground state.", "The ground state's bands, in r²SCAN, touch or overlap only slightly, and that functional can close a real gap."]}, "run_times": {"this_property": ["Our DFT code, r²SCAN single point with Bader charges (6 atoms, 726 k-points): 15 s on 4 vCPUs (Intel Xeon)."]}}